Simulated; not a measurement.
{"material": "amorphous Zr₆₅W₁₄Cu₁₂Si₉", "family": "amorphous metals", "design": {"base": "Zr", "second": "Cu", "second_percent": 12, "third": "W", "third_percent": 14, "fourth": "Si", "fourth_percent": 9}, "nominal_atomic_percent": {"Cu": 12.0, "Si": 9.0, "W": 14.0, "Zr": 65.0}, "method": "One cell of this glass, which learned potentials quenched from the melt and DFT then relaxed. One cell's values scatter about the glass's. So fast a quench leaves more disorder than a real glass has, and the composition may really crystallise or unmix. VASP then calculated the cells in r²SCAN at one k-point, without spin. A cell counts as relaxed if no force is over 0.15 eV/Å. For the moduli, our DFT code relaxed the atoms of this cell further, to a tolerance of 0.01 eV/Å, in r²SCAN at one k-point, at VASP's volume and with spin treated as in VASP. No atom moved by more than 0.12 Å. Our DFT code then relaxed the atoms again under each of six strains, at ±1%. A cell gives no moduli if an atom then moves by over 0.15 Å. One k-point is coarse for a metal, so a finer mesh could move the moduli either way. The moduli are Voigt's averages, an upper bound. Neighbours are counted within the mean of their solid-angle shells, and their means are over the atoms. The mean bond length averages each kind of bond's median. The formation energy is from the elements' crystals and molecules, whose runs had their own cutoff and k-meshes, with no correction.", "check_against_measurements": {"summary": "Against measurements on amorphous metals, this method's mean error, and its root-mean-square error in a change, were: density 3% high and 9% (31 cases); Young's modulus 9% low and 17% (58 cases, and 2 with no value). Over amorphous materials of all sorts, they were 1% high and 2% for 50 bond lengths, and 1% high and 13% for 53 coordination numbers. No formation energy or thermal conductivity was compared. Magnetisations were compared almost only for alloys rich in Fe, Co and Ni. The spins start parallel, so a dilute alloy can keep a moment here and really be no ferromagnet, as Co₄₅Y₅₅ did, with 0.12 T. Moduli for which DFT relaxed the atoms under strain, as here, weren't compared with measurements. In those that were, a learned potential proposed how the atoms shift, which relaxes them less fully, and so gives stiffer values. So this record's method is probably further below measured moduli, on average, than that comparison shows.", "properties": {"density": {"bar": "missed, with an error in a change of 9%, against a bar of 5.5% and 80% for predicting no change", "least_change_taken_as_resolved": "10%"}, "Young's modulus": {"bar": "unchecked", "least_change_taken_as_resolved": "22%"}}}, "atoms_in_the_cell": {"Cu": 12, "Si": 9, "W": 14, "Zr": 65}, "density_g_per_cm3": 7.903, "youngs_modulus_gpa": 79.264, "mean_coordination": 12.16, "mean_bond_length_angstrom": 3.052, "formation_energy_ev_per_atom": -0.05, "bulk_modulus_gpa": 114.607, "shear_modulus_gpa": 28.621, "failures": [], "structure_from_the_learned_potential": {"cubic_cell_side_angstrom": 12.614, "positions_angstrom": {"Cu": [[7.749, 8.002, 0.869], [4.866, 2.769, 0.529], [7.819, 1.315, 12.186], [7.126, 3.347, 0.539], [6.875, 5.502, 5.246], [7.707, 11.564, 0.143], [8.556, 11.818, 7.385], [6.252, 0.097, 6.716], [8.939, 5.668, 3.867], [1.448, 10.153, 2.53], [11.998, 11.446, 3.197], [5.629, 1.238, 8.897]], "Si": [[5.466, 6.765, 10.268], [11.581, 10.774, 11.234], [6.02, 1.907, 4.68], [4.707, 3.363, 8.365], [4.066, 10.776, 10.602], [2.522, 8.466, 6.536], [8.034, 7.559, 6.129], [9.641, 7.523, 2.448], [2.591, 12.135, 11.845]], "W": [[1.372, 4.049, 2.533], [11.556, 4.355, 4.908], [8.905, 4.045, 9.029], [5.05, 12.119, 4.306], [4.806, 7.914, 1.622], [1.273, 1.375, 2.498], [11.753, 8.875, 2.459], [3.377, 4.877, 1.179], [2.233, 3.526, 7.963], [0.469, 0.422, 10.57], [9.421, 2.44, 1.534], [9.532, 6.885, 8.175], [10.583, 6.92, 0.14], [1.022, 3.112, 10.221]], "Zr": [[11.373, 5.147, 2.33], [9.19, 4.887, 6.429], [7.162, 8.526, 8.636], [2.377, 2.066, 0.03], [4.57, 4.203, 5.779], [3.74, 2.431, 3.192], [8.305, 1.018, 9.437], [11.14, 2.321, 9.564], [6.762, 10.074, 5.579], [12.613, 7.9, 7.677], [1.411, 2.977, 5.201], [1.367, 10.171, 10.258], [3.64, 12.289, 1.893], [11.488, 1.827, 3.647], [0.841, 5.085, 12.485], [9.535, 9.818, 3.921], [6.526, 3.362, 10.507], [6.945, 7.565, 3.436], [10.235, 0.365, 11.83], [8.551, 5.382, 1.269], [1.488, 7.17, 2.276], [1.264, 6.408, 9.799], [8.642, 10.683, 10.432], [6.614, 1.141, 2.115], [3.209, 7.156, 11.868], [10.882, 7.125, 5.058], [6.114, 11.271, 8.917], [3.112, 0.856, 9.531], [12.05, 2.369, 0.435], [11.042, 11.889, 8.794], [10.196, 1.942, 6.68], [12.15, 4.652, 7.498], [1.882, 12.204, 4.545], [3.815, 1.382, 6.464], [5.436, 0.163, 11.754], [3.852, 8.704, 9.007], [6.161, 4.265, 2.948], [0.42, 9.289, 4.92], [3.493, 4.228, 10.739], [8.679, 2.965, 4.075], [3.898, 6.033, 3.604], [6.041, 9.129, 11.729], [10.709, 8.515, 10.059], [8.184, 0.046, 4.835], [7.105, 2.684, 7.096], [1.05, 10.87, 7.436], [3.437, 6.019, 7.957], [6.666, 5.602, 8.11], [6.472, 10.55, 2.297], [3.165, 9.75, 0.494], [5.777, 5.777, 0.201], [8.266, 6.562, 10.863], [9.906, 9.708, 0.582], [0.34, 11.823, 0.725], [1.37, 6.129, 5.343], [3.98, 10.856, 6.657], [5.125, 7.573, 6.106], [0.194, 8.412, 12.421], [9.925, 9.486, 7.086], [11.322, 11.922, 5.687], [3.83, 9.432, 3.814], [9.469, 3.568, 11.682], [11.192, 5.551, 10.281], [0.642, 1.27, 7.624], [9.622, 12.438, 2.114]]}}, "structure_relaxed_by_dft": {"cubic_cell_side_angstrom": 12.599, "positions_angstrom": {"Cu": [[7.806, 8.419, 0.88], [4.978, 2.669, 0.497], [7.792, 1.379, 12.295], [7.22, 3.379, 0.671], [6.866, 5.45, 5.184], [7.742, 11.559, 0.305], [8.496, 11.723, 7.475], [6.143, 0.006, 6.791], [8.99, 5.299, 3.542], [1.442, 10.106, 2.513], [11.892, 11.267, 3.15], [5.636, 1.177, 8.954]], "Si": [[5.384, 6.786, 10.142], [11.613, 10.852, 11.253], [5.991, 1.79, 4.769], [4.756, 3.302, 8.349], [4.037, 10.731, 10.634], [2.49, 8.406, 6.472], [8.011, 7.515, 6.165], [9.64, 7.622, 2.445], [2.559, 12.092, 11.871]], "W": [[1.356, 4.113, 2.546], [11.428, 4.31, 4.644], [9.125, 4.323, 8.919], [4.967, 12.028, 4.377], [4.897, 7.719, 1.662], [1.358, 1.477, 2.447], [11.893, 8.703, 2.402], [3.416, 4.774, 1.207], [2.209, 3.497, 7.978], [0.481, 0.438, 10.594], [9.55, 2.864, 1.775], [9.585, 6.778, 8.124], [10.365, 7.271, 12.555], [0.976, 3.107, 10.25]], "Zr": [[11.324, 5.384, 1.974], [9.145, 4.822, 6.228], [7.112, 8.543, 8.585], [2.416, 2.07, 0.035], [4.621, 4.117, 5.802], [3.804, 2.45, 3.212], [8.271, 0.947, 9.528], [11.018, 2.359, 9.571], [6.662, 9.985, 5.642], [12.516, 7.791, 7.548], [1.417, 3.071, 5.253], [1.371, 10.16, 10.243], [3.654, 12.285, 1.922], [11.616, 1.8, 3.599], [0.925, 5.137, 12.424], [9.523, 9.888, 3.922], [6.589, 3.299, 10.517], [7.076, 7.55, 3.475], [10.161, 0.426, 11.821], [8.312, 5.764, 1.043], [1.656, 7.139, 2.231], [1.326, 6.462, 9.677], [8.627, 10.441, 10.648], [6.604, 1.041, 2.19], [3.224, 7.129, 11.835], [10.799, 7.004, 4.934], [6.126, 11.202, 9.019], [3.116, 0.859, 9.576], [12.041, 2.459, 0.409], [10.913, 11.904, 8.841], [10.299, 1.989, 6.67], [12.091, 4.606, 7.441], [1.826, 12.204, 4.505], [3.712, 1.338, 6.46], [5.456, 0.129, 11.758], [3.805, 8.726, 8.926], [6.184, 4.302, 2.924], [0.296, 9.28, 4.937], [3.545, 4.174, 10.676], [8.602, 2.704, 4.205], [3.843, 5.912, 3.657], [5.962, 9.059, 11.704], [10.836, 8.553, 9.948], [8.07, 12.467, 4.918], [7.18, 2.61, 7.151], [0.916, 10.814, 7.415], [3.466, 5.949, 7.851], [6.675, 5.538, 8.099], [6.376, 10.466, 2.382], [3.208, 9.721, 0.578], [5.686, 5.562, 12.58], [8.201, 6.656, 10.714], [10.069, 9.961, 0.754], [0.314, 11.92, 0.794], [1.295, 6.12, 5.339], [3.819, 10.889, 6.724], [5.105, 7.5, 6.009], [0.25, 8.359, 12.356], [9.942, 9.462, 6.994], [11.196, 11.936, 5.657], [3.731, 9.358, 3.835], [9.526, 3.708, 11.835], [11.244, 5.6, 10.407], [0.693, 1.229, 7.659], [9.598, 0.068, 2.161]]}}, "run_times": ["tight r²SCAN relaxation in our DFT code, 6 runs (100 atoms): 65 to 210 s each on 16 vCPUs (AMD EPYC, Intel Xeon).", "r²SCAN relaxations in our DFT code at a strain of each sign, 26 runs (100 atoms): 64 to 190 s each on 16 vCPUs (AMD EPYC, Intel Xeon)."]}